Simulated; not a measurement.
{"property": "core-level binding energies and their shifts (XPS)", "surface": "bare GaAs(110)", "species": "H2O2 (hydrogen peroxide), adsorbed whole. 1 of its O is bonded to 1 Ga of the surface.", "structure_from": "r²SCAN+rVV10 in our DFT code relaxed it, after a search with a learned potential. It's the lowest structure found in which the adsorbate stays whole, but the search also met a lower product of a reaction. In that functional it lies at -0.92 eV from the clean slab and the free adsorbate.", "series": ["Core levels after adsorption of oxidants on bare GaAs(110), changing the oxidant", "Core levels after adsorption of H2O2 on the bare (110) faces of zinc-blende semiconductors, changing the compound"], "slab": "The slab was cut from the bulk crystal, with 5 atomic layers and a bare, relaxed back. The lowest 2 are held. Here its cell has 30 Ga, 30 As, 2 O and 2 H in all, on 1.35 nm², which makes 0.74 of the added species per nm².", "definition": "A binding energy is the energy that takes one electron out of that atom's core shell, with the other electrons relaxed and the nuclei held, as in the main line of an X-ray photoelectron spectrum (XPS). It counts from the clean face's vacuum level, with the substrate's own lines held where they are on the clean face, as spectra are aligned in practice. A measured spectrum counts from the sample's Fermi level, and so lies several eV lower, so it's the distances between the lines here, the substrate's included, that compare with one. A shift is this line less the other, so that a positive one is a higher binding energy. Its initial-state part is the change in the depth of the shell's Kohn–Sham level without a hole, and its final-state part is the rest, which is negative where the hole is better screened. Satellites, multiplets and vibrations are left out.", "method": "Plane-wave PAW DFT in VASP 6.6.1, in r²SCAN, HSE06 and PBEsol, all on that one structure, with a cutoff of 450 eV, real-space projectors, Gaussian smearing of 0.05 eV, a shifted 2×2 mesh, and the Coulomb kernel cut off across the vacuum. The PAW files are Ga_d, As_GW, O and H. Each energy is the difference of two self-consistent total energies, with and without the hole (ΔSCF). The hole is spherical and has no spin, and the rest of the core is frozen. The runs have no spin. The electron leaves the slab. Our own classical correction turns the thin slab, with a hole in every cell, into a thick solid with one hole. It treats the hole as a charge in a layered dielectric (after Komsa and Pasquarello, Phys. Rev. Lett. 110, 095505, 2013), whose permittivity is the slab's own answer to a field in r²SCAN. With a hole the bands' fillings are held, with few or no empty bands, so VASP's warnings of too few bands and of their order are expected. The energy is minimised until a step gains under 3 meV, or for at most 16 steps (twice, if those still gain over 30), in PBEsol from the ground state's orbitals, and then in each other functional from the last one's. That aims at the state which grows out of the ground state, though where the hole pulls an empty level down, electrons can drift into it. HSE06 took one point of that mesh, plus r²SCAN's change from there to the whole mesh. Charges are Bader's, from critic2, and count the hole's own. They're only a rough guide to a shift, since a hole makes its atom's basin swell, and the border between two atoms of one element moves easily. So a species' gain of Bader electrons overstates what the hole draws from the slab, most of all where its atom is bonded to the surface. A bond here is a distance within about 0.4 Å of the sum of two covalent radii.", "scale": "The calculation gives only differences, so each functional is made to match one measured line of each element, which no shift depends on: O 1s at 539.9 eV in H2O gas (as given by Ozaki et al., 2016); Ga 2p3/2 at 1116.4 eV from the Fermi level in gallium (as given by the X-Ray Data Booklet), with HSE06 made to match r²SCAN on GaMe3 gas instead; As 3d5/2 at 41.7 eV from the Fermi level in arsenic (as given by the X-Ray Data Booklet), with HSE06 made to match r²SCAN on AsH3 gas instead. ", "known_errors": "Our lab check was on bare and ended faces of Si, Ge, diamond and SiC, small organic molecules on Si and Ge, and bare III–V faces. r²SCAN missed 31 measured shifts between two lines of one element in one sample by 0.12 eV on average, or 25% of their mean size (HSE06 by 0.12 eV and PBEsol by 0.14 eV), and by 0.6 at most, and had the right sign in 24 of the 25 of 0.2 eV or more. It missed 6 distances between lines of unlike elements by 0.17 eV on average, or 0.06% (HSE06 by 0.16 eV and PBEsol by 0.24 eV), and by 0.3 at most. In a change of those from one species or surface to another it missed by 0.23 eV, or 25% of the changes' mean size. That met our own marks. It had no case like this one, with such a species on this sort of substrate, so these values' errors may be larger. The scale of Ga and As is set in a metallic crystal, and carries over to other materials less well. On such scales r²SCAN's binding energies of gases were off from measurements by -0.1 to +0.1 eV for Sn, -1.2 to -0.3 eV for Ti, -1.1 to -0.3 eV for Cr, +0.3 to +0.4 eV for Fe and +0.2 to +0.9 eV for Co (at most 0.3%), and no other element was tested. A distance between such a line and another element's has that error too, and shifts between like compounds should be surer. On the molecules by which we chose the PAW files, r²SCAN's shifts differed on average from those of all-electron PySCF, whose whole core relaxes, by 0.03 eV for O (2%; 8 molecules; 0.05 eV in the final-state part alone), 0.04 eV for Ga (2%; 4 molecules; 0.29 eV in the final-state part alone) and 0.07 eV for As (3%; 3 molecules; 0.03 eV in the final-state part alone). In tests on a few insulators and semiconductors, a line moved by 0.03 eV on average and 0.16 at most with the holes twice as far apart, at the same coverage (21 holes, in PBEsol); by 0.03 eV on average and 0.10 at most with a thicker slab (9 holes, in PBEsol); by 0.01 eV on average and 0.08 at most with a finer k-mesh (15 holes, in PBEsol); by 0.03 eV on average and 0.13 at most with a cutoff of 600 eV and exact projectors (9 holes, in r²SCAN). Between our thin slabs of one compound, the distance of the substrate's own lines from each other varies by up to about 0.4 eV (0.7 in SrTiO₃). No shift of a surface species from a free molecule was checked against measurements, and such a one also has the error of the face's vacuum level. The lines are for this coverage, and include the field of the species in the other cells. In three PBEsol tests outside metals, a quarter of the coverage moved a line by 0.14 to 0.37 eV, or 14 to 27% of the species' change to the vacuum level. A line also depends on its structure: bonds 0.02 Å shorter moved one molecule's Hf 4f by 0.22 eV.", "substrate": {"about": "Its own lines are of a hole on one atom near the clean slab's middle, which is only 4 Å under its outermost atoms, moved by their initial-state shifts to the mean of that element's atoms there.", "binding_energy_eV": {"Ga 2p3/2": {"r²SCAN": 1121.82, "HSE06": 1121.84, "PBEsol": 1121.66}, "As 3d5/2": {"r²SCAN": 45.7, "HSE06": 45.74, "PBEsol": 45.76}}, "electronic_permittivity_in_the_slab's_middle_in_r²SCAN": 11.4, "change_of_the_vacuum_level_from_the_clean_face's_in_r²SCAN_eV": 0.11}, "lines": [{"line": "O 1s", "atom": "O1", "which_is": "O in H2O2, bonded to H and O, and to Ga of the surface", "atoms_like_it_with_itself": 1, "bond_lengths_ang": {"H": [0.99], "O": [1.45], "surface Ga": [2.13]}, "height_over_the_clean_face's_outermost_heavy_atom_ang": 1.1, "doubt": "Its energy was slow to settle, probably as electrons drifted into a level that the hole pulls down. So every functional's value may include some or all of that transfer, and a measured line may be split, or lie higher. ", "binding_energy_eV": {"r²SCAN": 538.82, "HSE06": 539.06, "PBEsol": 538.67}, "shifts": [{"from": "free H2O2's O bonded to H and O", "eV": {"r²SCAN": -2.06, "HSE06": -1.83, "PBEsol": -2.3}, "initial-state_part_in_r²SCAN_eV": 1.65, "final-state_part_in_r²SCAN_eV": -3.71}], "in_r²SCAN": {"bader_charge_without_and_with_the_hole_e": [-0.71, -0.54], "species'_gain_of_bader_electrons_with_the_hole": 0.56, "correction_for_the_hole's_images_already_included_eV": 2.09}}, {"line": "O 1s", "atom": "O2", "which_is": "O in H2O2, bonded to H and O", "atoms_like_it_with_itself": 1, "bond_lengths_ang": {"H": [0.99], "O": [1.45]}, "height_over_the_clean_face's_outermost_heavy_atom_ang": 1.9, "doubt": "Its energy was slow to settle, probably as electrons drifted into a level that the hole pulls down. So every functional's value may include some or all of that transfer, and a measured line may be split, or lie higher. ", "binding_energy_eV": {"r²SCAN": 537.73, "HSE06": 538.09, "PBEsol": 537.53}, "shifts": [{"from": "free H2O2's O bonded to H and O", "eV": {"r²SCAN": -3.15, "HSE06": -2.81, "PBEsol": -3.44}, "initial-state_part_in_r²SCAN_eV": 0.75, "final-state_part_in_r²SCAN_eV": -3.9}], "in_r²SCAN": {"bader_charge_without_and_with_the_hole_e": [-0.57, -0.41], "species'_gain_of_bader_electrons_with_the_hole": 0.65, "correction_for_the_hole's_images_already_included_eV": 2.11}}, {"line": "Ga 2p3/2", "atom": "Ga3", "which_is": "surface Ga bonded to 3 As, and to O of the species", "atoms_like_it_with_itself": 1, "bond_lengths_ang": {"As": [2.43, 2.44, 2.44], "species O": [2.13]}, "height_over_the_clean_face's_outermost_heavy_atom_ang": -0.5, "binding_energy_eV": {"r²SCAN": 1122.03, "HSE06": 1122.06, "PBEsol": 1121.84}, "shifts": [{"from": "the substrate's own line", "eV": {"r²SCAN": 0.21, "HSE06": 0.22, "PBEsol": 0.19}, "initial-state_part_in_r²SCAN_eV": -0.13, "final-state_part_in_r²SCAN_eV": 0.34}], "in_r²SCAN": {"bader_charge_without_and_with_the_hole_e": [0.83, 0.79], "correction_for_the_hole's_images_already_included_eV": 2.05}}], "agreement_of_the_functionals": {"shifts_whose_sign_they_agree_on": 3, "shifts_whose_sign_they_disagree_on": 0, "their_mean_span": "0.38 eV, or 21% of the shifts' mean size"}, "clean_face's_top_atoms'_binding_energies_in_r²SCAN_eV": ["Ga bonded to 3 As, 0.7 Å deep: 1122.11"], "structure": {"about": "In Å, with z along the outward normal. The atoms with lines are numbered, and the rest of the species and the slab's nearest atoms follow.", "cell_ang": [[11.98, 0.0, 0.0], [0.0, 11.295, 0.0], [0.0, 0.0, 21.0]], "atoms": ["O1 0.00 0.00 0.00", "O2 1.12 -0.53 0.74", "Ga3 0.28 1.35 -1.63", "H 1.55 -1.14 0.10", "H -0.59 -0.78 -0.15", "As 2.30 -2.97 -1.21", "As 0.30 -0.30 -3.41", "As -1.71 2.69 -1.14", "As 2.27 2.67 -1.11", "As -1.67 -2.93 -1.18", "Ga -1.68 -1.72 -3.35", "Ga 2.29 -1.73 -3.36"]}, "run_times": ["the ground state of a slab in VASP, in PBEsol and then r²SCAN, with its answer to a field (64 atoms): 704 s on 16 vCPUs (Intel Xeon).", "the ground state of a slab in VASP, in PBEsol and then r²SCAN and then HSE06 (64 atoms): 1,003 s on 16 vCPUs (Intel Xeon).", "a core hole of a slab in VASP, in PBEsol and then r²SCAN, 3 runs (64 atoms): 427 to 729 s each on 16 vCPUs (AMD EPYC, Intel Xeon).", "a core hole of a slab in VASP, in PBEsol and then r²SCAN and then HSE06, 3 runs (64 atoms): 870 to 1,208 s each on 16 vCPUs (AMD EPYC, Intel Xeon)."]}